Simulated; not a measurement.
{"formula": "BaMg6Tl2", "space_group": "P4/mmm", "property": "orbital make-up of the electronic states", "method": {"name": "r²SCAN, with Löwdin's projections of the states", "program": "our DFT code", "known_error": "In our tests on 61 crystals, our DFT code and VASP agreed within 0.05 eV on a centre and 1 point on a share nine times in ten, but another choice of orbitals often changes a share by 10 to 60% of itself, and typically moves a centre by 0.1 eV, or by 0.3 for an early metal's d and 0.7 for a metal's p."}, "notes": ["Our DFT code projects the states on free atoms' orbitals, made orthogonal by Löwdin's method, and our own script averages over energy, so counts and shares are approximate.", "A shell's centre is the mean energy of the middle 80% of its filled states, over all its element's atoms, and its marks are the means around their 10% and 90% points. Its count includes its share of the bonds, so a formally empty shell has one too.", "Energies are from the Fermi level, and states are counted down to −17 eV. A shell may have gaps between its marks, so its centre is a mean and needn't be a level. Weight in a distant band can pull a mark far out, and the centre too.", "Densities of states are of both spins, and are converged to about 5%, except beside narrow peaks and in dips. Those at the Fermi level are averaged over about 0.1 eV, so beside a steep edge they take in its tail.", "The empty d shell of Ba is projected on for the shares, and not for the counts.", "The d shell of Ba is wide enough to take in part of the neighbours' states, so its weight at the Fermi level can be too high.", "These states are calculated without spin–orbit coupling, which would split Ba 5p and Tl 6p."], "caution": "Some of these results are doubtful; see the notes after them.", "values": {"filled_shells": {"Ba 5p": {"electrons_per_atom": 6.0, "centre_eV": -13.99, "lower_mark_eV": -14.1, "upper_mark_eV": -13.8}, "Tl 6s": {"electrons_per_atom": 1.7, "centre_eV": -6.68, "lower_mark_eV": -7.9, "upper_mark_eV": -2.7}, "Tl 6p": {"electrons_per_atom": 3.3, "centre_eV": -1.67, "lower_mark_eV": -4.9, "upper_mark_eV": -0.3}}, "states_at_the_fermi_level_per_eV_per_atom": 0.4, "mean_states_per_eV_per_atom_in_ranges_from_the_fermi_level": {"−1.5 to 0 eV": 0.51, "−0.3 to 0 eV": 0.5, "0 to 0.3 eV": 0.35, "0 to 1.5 eV": 0.38}, "shares_at_the_fermi_level_percent": {"Tl 6p": 38, "Ba 5d": 15, "Tl 6s": 3, "the rest": 45}, "states_at_the_fermi_level_per_eV_per_atom_of_its_element": {"Ba 5d": 0.52, "Tl 6s": 0.052, "Tl 6p": 0.67}}, "structure": {"cell": {"a": 4.814, "c": 10.469}, "sites": [["Ba", "1a", 0, 0, 0], ["Mg", "1b", 0, 0, 0.5], ["Mg", "1d", 0.5, 0.5, 0.5], ["Mg", "4i", 0, 0.5, 0.3051], ["Tl", "2h", 0.5, 0.5, 0.1471]], "relaxed_in": "r²SCAN", "starting_structure": "a calculated one from the Alexandria database"}, "ground_state": {"method": "r²SCAN", "program": "our DFT code", "energy_above_hull_meV_per_atom": 11, "magnetic_order": "none"}, "notes_on_the_results": {"notes": ["Within 1.5 eV of the Fermi level the density of states, per eV and atom and averaged over about 0.1 eV, is highest (0.56) at −0.45 eV. Within 1.5 eV of the Fermi level it is lowest (0.30) at +0.50 eV.", "The rest of the states lies in shells that aren't named, such as most elements' outer s, or in no orbital, as between the atoms. At the Fermi level it is so large that the named shells are a poor description. Most metals' empty p shells aren't projected on, so their neighbours' counts and shares take in part of that weight."]}, "run_times": {"this_property": ["Our DFT code, r²SCAN single point with density of states, 2 runs (9 atoms, 256 k-points, 1,372-point k-mesh for the density of states): 14 to 24 s each on 16 vCPUs (Intel Xeon).", "Of these, the runs added for the analysis of the shells (methods run: r²SCAN) used 3.7 vCPU-minutes.", "Of these, the runs added for the analysis of the Fermi level (methods run: r²SCAN) used 6.4 vCPU-minutes.", "A calculation may also rest on runs that weren't added for it."]}}